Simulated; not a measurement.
{"formula": "SrSiN2", "space_group": "P2_1/c", "property": "point defect", "of": {"defect": "N on Si's site"}, "method": {"name": "HSE06 supercell at one k-point, with the atoms held where r²SCAN left them after a search in PBEsol, and corrected for its size", "program": "VASP 6.6.1, with our DFT code for the band gap and the permittivities, and pydefect 0.10.1 for the correction", "known_error": "This sort of defect wasn't checked systematically, but donors' levels deeper than 0.1 eV were 0.3 eV from measured ones on average, and anion vacancies' 0.5 eV; it binds localised holes less deeply than our study in r²SCAN, by up to 2 eV in the widest gaps."}, "notes": ["Charges from +1 to −1 were calculated, in a supercell of 64 atoms whose images lie 9.6 Å apart. There, at one mean-value k-point, away from Γ, VASP relaxed nine defect structures with PBEsol, and then, with r²SCAN, the best at each charge that the defect held. A relaxation stops, often at its first step in the second functional, once it is predicted to gain under 4 meV more in the first or 8 meV in the second, and that gain is counted. One that runs out of steps may have up to 50 meV left. The size correction (after Kumagai and Oba) uses a static permittivity of 13.7 to 16.0 by axis.", "Only the nearest neighbours are listed, so longer bonds may be left out.", "The remaining notes are on the crystal's structure and ground state.", "The gap in r²SCAN is typically 20 to 30% too narrow, by our tests."], "caution": "Some of these results are doubtful; see the notes after them.", "structure": {"cell": {"a": 5.995, "b": 7.273, "c": 5.509, "beta": 113.49}, "sites": [["Sr", "4e", 0.1617, 0.0707, 0.3241], ["Si", "4e", 0.3926, 0.6413, 0.4343], ["N", "4e", 0.2819, 0.7274, 0.1188], ["N", "4e", 0.2932, 0.0899, 0.9162]], "relaxed_in": "r²SCAN", "starting_structure": "a measured one from the Crystallography Open Database"}, "values": {"host_band_gap_eV": 4.08, "stable_charges": null, "transition_levels": [{"charges": "+1/0", "above_valence_band_eV": null, "below_conduction_band_eV": null}, {"charges": "0/-1", "above_valence_band_eV": null, "below_conduction_band_eV": null}]}, "ground_state": {"method": "r²SCAN", "program": "our DFT code", "energy_above_hull_meV_per_atom": 0, "magnetic_order": "none"}, "notes_on_the_results": {"notes": ["VASP then ran HSE06 on four of the defect's structures and on the perfect cell, with the atoms held. Those are the states that were stable in r²SCAN or might become so, and the hybrid hasn't tested any other charge. The valence-band top is the perfect cell's highest level, moved by r²SCAN's step from its k-point to the true top, and the gap of 4.1 eV is HSE06's by our DFT code.", "The study in r²SCAN has these doubts. A separate search, for the crystal's doping limits, found this defect lower, with a formation energy at the valence-band top of 4.87 eV at a charge of +2, 7.67 eV at −1, 10.27 eV at −2, 13.76 eV at −3, 16.37 eV at −4, 19.66 eV at −5 and 32.20 eV at −7. So which charges are stable isn't settled, nor is any level or energy that this undercuts. The hybrid ran only on its structures, so a level beside a charge of +2, +1, 0, −1, −2, −3, −4, −5 and −7 isn't settled here either.", "As the Fermi level rises through the gap, the defect's charge seems to go from +1 to 0, then −1. (+1/0) isn't settled, and came out 0.90 eV above the valence-band top and 3.18 eV below the conduction-band bottom. (0/−1) isn't settled, and came out 1.76 eV above the valence-band top and 2.32 eV below the conduction-band bottom.", "Counting from the valence-band top, the study from r²SCAN's energies, in the same gap, has (+1/0) unsettled at 0.61 eV; (0/−1) at 1.91 eV. That study's energy at a charge of 0 isn't plain r²SCAN's, whose self-interaction tends to spread a carrier. The trapped hole's energy is taken from its orbital, as calculated in the same structure without that carrier. Not all of that study's levels are settled.", "At a charge of +1, it has 4 N at 1.47 to 1.55 Å, where Si had 4 N at 1.71 to 1.77 Å. At a charge of 0, with one unpaired electron and 58% of the atoms' spin on two N, it has 3 N at 1.42 to 1.44 Å, where Si had 4 N at 1.71 to 1.77 Å (of which 1 N is now 2.84 Å away), and lies 0.7 Å off the site. At a charge of −1, it has 3 N at 1.47 to 1.54 Å, where Si had 4 N at 1.71 to 1.77 Å (of which 1 N is now 3.03 Å away), and lies 0.8 Å off the site.", "At a charge of 0, HSE06 leaves a force of 0.8 eV/Å, net of any in the perfect cell, on an atom, so that state might gain up to some tenths of an eV by relaxing. With self-interaction taken out, the study in r²SCAN traps a hole 1.91 eV from the valence-band top, at a charge of 0. Methods can differ by half an eV or more on such a carrier, even on one structure.", "HSE06 often makes so wide a gap too narrow, by a few tenths of an eV or, in the widest, by over 2 eV, so levels may lie further from one edge or both than is given, and one just inside the true gap may be missed."]}, "run_times": {"this_property": ["Our DFT code, r²SCAN single point (16 atoms, 48 k-points): 7 s on 4 vCPUs (AMD EPYC).", "Our DFT code, HSE06 single point with band energies (16 atoms, 24 k-points, bands at 3 k-points): 47 s on 16 vCPUs (AMD EPYC).", "Our DFT code, r²SCAN single point with band energies (16 atoms, 90 k-points, bands at 4 k-points): 13 s on 4 vCPUs (AMD EPYC).", "Our DFT code, r²SCAN DFPT Γ-point phonons, permittivity and Born charges with their ground state (16 atoms, 48 k-points, further k-points of its own for the field's response): 28 s on 16 vCPUs (AMD EPYC).", "pydefect, finite-size charge corrections, 16 runs: 2 to 3 s each on 4 vCPUs (AMD EPYC), summing to 37 s.", "Its runs, timed or not, include those on the perfect crystal, and the semilocal search for the defect's structures."]}}